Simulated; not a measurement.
{"formula": "Rb3Y2PuO6", "space_group": "C2/m", "property": "effective masses", "method": {"name": "r²SCAN without spin–orbit coupling or phonons, as the bare bands' conductivity masses, averaged over each edge's carriers at 300 K", "program": "The DFT code and BoltzTraP2 26.3.1"}, "notes": ["A carrier's mass is the harmonic mean over directions.", "The distance to the next band is the least at one k-point, among the states within 0.1 eV of the edge.", "The moments are held in their order, which a real crystal may have lost at 300 K. Another order, even of nearly the same energy, can halve or double a heavy mass.", "Values are capped at 50 mₑ. A heavier mass is only rough, and the interpolation's noise can make it far too light.", "In reality an actinide's 5f bands are much changed by spin–orbit coupling and by correlation, which are left out, so the figures for any edge that is made of them are only a rough guide.", "The remaining notes are on the crystal's structure and ground state.", "A partly filled 5f shell has several states in r²SCAN, and a calculation can end in one that is up to 0.1 eV per atom above the lowest, with another gap and another ranking of the magnetic orders.", "r²SCAN puts the filled 5f levels of plutonium too high and the empty ones too low, so the real gap may be much wider than r²SCAN's, as it was by 1.5 to 2 eV in our tests of three dioxides.", "With spin–orbit coupling a gap in r²SCAN is usually too narrow, so it needn't be nearer the real one than the gap without.", "r²SCAN can choose the wrong magnetic order, or give one to a crystal that really has none."], "caution": "Some of these results are doubtful; see the notes after them.", "values": {"electron_mass_mₑ": 0.75, "electron_masses_by_direction_mₑ": {"along b": 0.67, "at 8° from [10−1]": 0.72, "along [101]": 0.88}, "electron_density_of_states_mass_mₑ": 0.98, "effective_density_of_conduction_states_at_300_K_per_cm3": 2.4e+19, "distance_to_the_next_conduction_band_of_its_spin_eV": 0.06, "hole_mass_mₑ": "over 50", "hole_masses_by_direction_mₑ": {"at 5° from a": "over 50", "along b": "over 50", "at 5° from the normal to the ab plane": "over 50"}, "hole_density_of_states_mass_mₑ": 22, "effective_density_of_valence_states_at_300_K_per_cm3": 2.7e+21, "distance_to_the_next_valence_band_of_its_spin_eV": 0.0}, "structure": {"cell": {"a": 6.098, "b": 10.614, "c": 6.816, "beta": 107.31}, "sites": [["Rb", "2a", 0, 0, 0], ["Rb", "4g", 0, 0.3331, 0], ["Y", "4h", 0, 0.1671, 0.5], ["Pu", "2d", 0, 0.5, 0.5], ["O", "4i", 0.2178, 0, 0.6766], ["O", "8j", 0.2291, 0.3287, 0.6772]], "relaxed_in": "r²SCAN", "starting_structure": "a calculated one from the Alexandria database"}, "ground_state": {"method": "r²SCAN", "program": "dft", "energy_above_hull_meV_per_atom": 11, "magnetic_order": "antiferromagnetic"}, "notes_on_the_results": {"notes": ["Holes: 56 mₑ at 5° from a, 250 along b and 310 at 5° from the normal to the ab plane, with a harmonic mean of 120. Their density-of-states mass, with all bands and valleys, is 22.4 mₑ. At the edge's own wavevector, the next band of its spin lies 0.11 eV lower. Among the states within 0.1 eV of the edge, that vertical distance falls to zero.", "The gap of these bands, 0.95 eV, is well under HSE06's, 2.45, so their edges may be other states than the real ones, or have other shapes.", "The magnetic cell is twice as large as the crystal's primitive cell. That folds the bands, so the next band can be the same one, brought from another wavevector.", "The remaining notes are on the crystal's structure and ground state.", "The ground state's moments on plutonium are the spins alone, without the orbital moments that spin–orbit coupling brings. The real moments on plutonium, and their order, may be quite different, or they may vanish."], "on_the_method": {"known_error": "We have no test on magnets or on bands as narrow as its holes', whose masses depend strongly on the functional, and whose real carriers often hop as small polarons."}}, "run_times": {"this_property": ["r²SCAN single point with band energies, 5 runs (24 atoms, 90 k-points, spin-polarised): from 81 s (bands at 47 k-points) to 4.5 min (bands at 320 k-points) on 16 vCPUs (Intel Xeon), summing to 16 min.", "BoltzTraP2, band interpolation and Boltzmann transport (24 atoms, 12 bands, 461 irreducible k-points): 5 s on 4 vCPUs (AMD EPYC).", "Together these used 4.2 vCPU-hours."]}}